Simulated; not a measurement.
{"formula": "BP", "crystal": "BP", "space_group": "F-43m", "property": "how much a point defect lowers the lattice thermal conductivity", "of": {"defect": "H on P's site", "site": "4c (0.25, 0.25, 0.25)", "charge": 0, "unpaired_electrons": 0, "guest's_distance_from_that_site_in_r²SCAN_Å": 0.91, "masses_amu": {"H": 1.0, "P": 31.0}, "1e20_per_cm3_as_percent_of_the_atoms": 0.12}, "series": ["Defects on P's site in BP, at a charge of 0, as scatterers of heat", "H on P's site in BP, at each charge, as a scatterer of heat", "H on P's site in different crystals, at a charge of 0, as a scatterer of heat"], "method": {"programs": "VASP 6.6.1 for the forces, phono3py 4.13 for three-phonon scattering and the Boltzmann equation, FourPhonon 1.3 for four-phonon scattering, and our own scripts for the sum over the three lowest branches, isotope scattering (by Tamura's formula), relaxations, force constants and T-matrix", "steps": ["The defect's spin and starting structure were taken from a separate search of ours in VASP, among several structures. By that search's energies in r²SCAN, set against HSE06's band edges, this is its stable charge for Fermi levels from 0.7 to 1.41 eV above the valence-band top, in a gap of 1.96 eV.", "It was relaxed in r²SCAN in supercells of 64 and 216 sites, and from r²SCAN's structure in HSE06 and in PBEsol in 64, each at that method's own lattice constants. Since one k-point can distort a defect in the small supercell, r²SCAN relaxed it there with 4 symmetric ones, and the force that one alone then leaves was taken out of the other two methods' relaxations. Its distances and stretching constants are given for the large supercell in r²SCAN, and for the small one in the other two.", "In each of those, force constants were calculated for the guest and its first neighbours, and for any far-moved or spin-bearing atoms and their neighbours, by moves of ±0.02 Å, with symmetry used for equivalent atoms. In r²SCAN's small supercell that was done for the nearest 17 atoms, out to about the second neighbours, and every method takes the outer ones' part from there. HSE06 and PBEsol take the change from the small supercell to the large one from r²SCAN. Further out, to about 9 Å, the change in the force constants comes from the defect's strain and the pure crystal's third-order constants.", "Each phonon's rate of scattering is the T-matrix's, which holds to all orders for one defect in an endless crystal (after Mingo and others, 2010). It's averaged over the defect's orientations, multiplied by the concentration, and added to the phonon's other rates. A rate that is given for a frequency is a weighted mean over the phonons within about 12% of it, each scaled to it as the fourth power (or within about 20% and as the square, for the pure crystal's). So near a sharp resonance it can be far from the rate at that very frequency. Mass and bonds interfere, so their separate parts don't add up to the whole. A resonance here is a frequency at which one scattering channel's phase shift rises through an odd multiple of π/2, where that channel scatters as strongly as it can. It may be sharp or very broad, and is counted only if the shift goes on by at least 0.1π before it falls back. The shifts are found with the crystal's spectrum smoothed over about 0.2% of its highest frequency, so a resonance that needs a sharper feature of that spectrum, such as a flat band's edge, isn't counted. In 200 tests on coarser grids of frequencies and wavevectors, 96% gave the same result within 3%. In the others the lowest resonance moved by up to 60%, or was found on only one grid.", "The pure crystal was relaxed in each method, at 0 K and with no thermal expansion. HSE06's was relaxed in r²SCAN with the hybrid's change in the forces and stress added, as found in a supercell of 64 atoms.", "Its harmonic force constants come from moving each atom by ±0.02 Å, in r²SCAN in a supercell of 216 atoms. HSE06's and PBEsol's are those, plus the method's own difference from r²SCAN in 64 atoms. Each supercell has one k-point, away from Γ, and a cutoff of 420 eV. The dipoles' long-range part has VASP's Born charges in PBEsol, and the electronic permittivity in r²SCAN from our DFT code.", "Its third- and fourth-order constants were fitted to the forces in small, randomly shaken supercells, in r²SCAN and in PBEsol. HSE06 has no fit of its own. It takes r²SCAN's, with the third order multiplied by 1.04, the ratio of the two methods' cubic forces in one shaken supercell.", "The conductivity is the lattice's alone, with three-phonon, four-phonon and natural isotope scattering, and is a mean over directions unless one is named. Relaxation times were summed over a mesh of 29,791 wavevectors, except in the three lowest branches, which our own script summed over 6,000 distinct ones that crowd towards Γ. There the three- and four-phonon rates are interpolated, with the three-phonon ones near Γ calculated on meshes two and four times as fine. For longer waves than were calculated, both are taken to fall as the square of the frequency. What the full solution of the Boltzmann equation adds to the relaxation times' result was taken from a mesh of 9,261 wavevectors, and the tunnelling between branches was added."], "known_error": "This method missed our pass mark against measurements at 300 K. For 11 impurities that give few free carriers, r²SCAN's added thermal resistivity is typically off by a factor of 1.6, either way, where the mark was 1.5. The worst three are off by 2.5 to 3, and the conductivity itself typically by 22%. Of 21 pairs of their samples that differ clearly, 15 are in the right order. A twelfth impurity gave no result. The change in the force constants is cut off beyond the nearest atoms, in every method alike. Against r²SCAN's own forces for a frozen sound wave, on ten dopants, that put the bonds' part of the scattering off by about 10% in the middle of the acoustic band, and by a typical factor of 1.5 (2.7 at worst) at the lowest frequencies tested, either way. Against published calculations of 12 defects, r²SCAN's added resistivity is within 40% for nine. For three shallow dopants it's about two to four times smaller than theirs, which we haven't explained."}, "results": {"r²SCAN": {"mean_conductivity_at_300_K_W_per_m_K": {"pure": 452, "1e17 per cm³": 449, "1e18 per cm³": 431, "1e19 per cm³": 328, "1e20 per cm³": 146, "1e21 per cm³": 49.7}, "defects_per_cm3_that_lower_it_by": {"a tenth": 2.4e+18, "half": 3.5e+19}, "with_1e20_defects_per_cm3": {"fall_at_300_K_percent": 68, "added_thermal_resistivity_at_300_K_m_K_per_kW": 4.6, "conductivity_at_300_K_with_part_of_the_scattering_W_per_m_K": {"the change of mass alone": 311, "the change of the bonds alone": 127}, "other_conductivities_W_per_m_K": {"at 200 K": {"pure": 903, "with_defects": 232}, "at 400 K": {"pure": 297, "with_defects": 113}, "at 600 K": {"pure": 177, "with_defects": 83.3}, "with boundaries that limit free paths to 20 nm, at 300 K": {"pure": 34.1, "with_defects": 24.3}, "with boundaries that limit free paths to 100 nm, at 300 K": {"pure": 105, "with_defects": 49.2}, "with boundaries that limit free paths to 1000 nm, at 300 K": {"pure": 272, "with_defects": 84.5}}, "below_which_half_of_the_heat_is_carried_by_relaxation_times_at_300_K": {"frequency_THz": {"pure": 5.7}, "free_path_nm": {"pure": 540}}, "mean_scattering_rates_of_phonons_at_300_K_per_ns": {"1.5 THz": {"by_the_defects": 0.23, "by_their_mass_alone": 0.031, "by_their_bonds_alone": 0.22, "in_the_pure_crystal": 2.3}, "2 THz": {"by_the_defects": 0.76, "by_their_mass_alone": 0.096, "by_their_bonds_alone": 0.83, "in_the_pure_crystal": 4.8}, "3 THz": {"by_the_defects": 4.3, "by_their_mass_alone": 0.46, "by_their_bonds_alone": 14, "in_the_pure_crystal": 7.2}, "4 THz": {"by_the_defects": 16, "by_their_mass_alone": 1.4, "by_their_bonds_alone": 130, "in_the_pure_crystal": 6.8}, "6 THz": {"by_the_defects": 130, "by_their_mass_alone": 6.7, "by_their_bonds_alone": 150, "in_the_pure_crystal": 15}, "8 THz": {"by_the_defects": 160, "by_their_mass_alone": 26, "by_their_bonds_alone": 150, "in_the_pure_crystal": 36}}}, "lowest_resonance": "none up to 12 THz, below which over 90% of the pure crystal's heat is carried", "the_guest's_neighbours": [{"to": "1 B", "distance_Å": 1.18, "stretching_constant_eV_per_Å2": 22.4}, {"to": "3 P", "distance_Å": 2.54, "stretching_constant_eV_per_Å2": 1.3}, {"to": "3 B", "distance_Å": 2.58, "stretching_constant_eV_per_Å2": 0.5}], "P's_neighbours_in_the_pure_crystal": [{"to": "4 B", "distance_Å": 1.96, "stretching_constant_eV_per_Å2": 9.3}], "principal_stiffnesses_against_moving_that_atom_alone_eV_per_Å2": {"H": [2.8, 2.8, 24.8], "P in the pure crystal": [23.3, 23.3, 23.3]}}, "HSE06": {"mean_conductivity_at_300_K_W_per_m_K": {"pure": 513, "1e17 per cm³": 510, "1e18 per cm³": 482, "1e19 per cm³": 349, "1e20 per cm³": 151, "1e21 per cm³": 51.8}, "defects_per_cm3_that_lower_it_by": {"a tenth": 1.8e+18, "half": 2.7e+19}, "with_1e20_defects_per_cm3": {"fall_at_300_K_percent": 71, "added_thermal_resistivity_at_300_K_m_K_per_kW": 4.7, "conductivity_at_300_K_with_part_of_the_scattering_W_per_m_K": {"the change of mass alone": 340, "the change of the bonds alone": 134}, "other_conductivities_W_per_m_K": {"at 200 K": {"pure": 1010, "with_defects": 241}, "at 400 K": {"pure": 339, "with_defects": 117}, "at 600 K": {"pure": 202, "with_defects": 85.9}, "with boundaries that limit free paths to 20 nm, at 300 K": {"pure": 35.3, "with_defects": 24.8}, "with boundaries that limit free paths to 100 nm, at 300 K": {"pure": 112, "with_defects": 50.0}, "with boundaries that limit free paths to 1000 nm, at 300 K": {"pure": 305, "with_defects": 84.6}}, "below_which_half_of_the_heat_is_carried_by_relaxation_times_at_300_K": {"frequency_THz": {"pure": 5.9}, "free_path_nm": {"pure": 550}}, "mean_scattering_rates_of_phonons_at_300_K_per_ns": {"1.5 THz": {"by_the_defects": 0.25, "by_their_mass_alone": 0.03, "by_their_bonds_alone": 0.24, "in_the_pure_crystal": 2.2}, "2 THz": {"by_the_defects": 0.82, "by_their_mass_alone": 0.093, "by_their_bonds_alone": 0.91, "in_the_pure_crystal": 4.2}, "3 THz": {"by_the_defects": 4.7, "by_their_mass_alone": 0.45, "by_their_bonds_alone": 17, "in_the_pure_crystal": 6.2}, "4 THz": {"by_the_defects": 19, "by_their_mass_alone": 1.4, "by_their_bonds_alone": 100, "in_the_pure_crystal": 6.6}, "6 THz": {"by_the_defects": 160, "by_their_mass_alone": 6.6, "by_their_bonds_alone": 170, "in_the_pure_crystal": 12}, "8 THz": {"by_the_defects": 160, "by_their_mass_alone": 26, "by_their_bonds_alone": 150, "in_the_pure_crystal": 32}}}, "lowest_resonance": "none up to 12 THz, below which over 90% of the pure crystal's heat is carried", "the_guest's_neighbours": [{"to": "1 B", "distance_Å": 1.18, "stretching_constant_eV_per_Å2": 22.8}, {"to": "3 P", "distance_Å": 2.53, "stretching_constant_eV_per_Å2": 1.3}, {"to": "3 B", "distance_Å": 2.55, "stretching_constant_eV_per_Å2": 0.5}], "P's_neighbours_in_the_pure_crystal": [{"to": "4 B", "distance_Å": 1.96, "stretching_constant_eV_per_Å2": 10.1}], "principal_stiffnesses_against_moving_that_atom_alone_eV_per_Å2": {"H": [2.7, 2.7, 25.3], "P in the pure crystal": [24.1, 24.1, 24.1]}}, "PBEsol": {"mean_conductivity_at_300_K_W_per_m_K": {"pure": 475, "1e17 per cm³": 472, "1e18 per cm³": 447, "1e19 per cm³": 325, "1e20 per cm³": 142, "1e21 per cm³": 49.0}, "defects_per_cm3_that_lower_it_by": {"a tenth": 1.9e+18, "half": 2.8e+19}, "with_1e20_defects_per_cm3": {"fall_at_300_K_percent": 70, "added_thermal_resistivity_at_300_K_m_K_per_kW": 4.9, "conductivity_at_300_K_with_part_of_the_scattering_W_per_m_K": {"the change of mass alone": 320, "the change of the bonds alone": 126}, "other_conductivities_W_per_m_K": {"at 200 K": {"pure": 938, "with_defects": 228}, "at 400 K": {"pure": 314, "with_defects": 110}, "at 600 K": {"pure": 187, "with_defects": 80.3}, "with boundaries that limit free paths to 20 nm, at 300 K": {"pure": 33.5, "with_defects": 23.7}, "with boundaries that limit free paths to 100 nm, at 300 K": {"pure": 104, "with_defects": 47.3}, "with boundaries that limit free paths to 1000 nm, at 300 K": {"pure": 280, "with_defects": 80.1}}, "below_which_half_of_the_heat_is_carried_by_relaxation_times_at_300_K": {"frequency_THz": {"pure": 5.5}, "free_path_nm": {"pure": 600}}, "mean_scattering_rates_of_phonons_at_300_K_per_ns": {"1.5 THz": {"by_the_defects": 0.29, "by_their_mass_alone": 0.034, "by_their_bonds_alone": 0.29, "in_the_pure_crystal": 2.5}, "2 THz": {"by_the_defects": 0.95, "by_their_mass_alone": 0.11, "by_their_bonds_alone": 1.1, "in_the_pure_crystal": 4.5}, "3 THz": {"by_the_defects": 5.5, "by_their_mass_alone": 0.51, "by_their_bonds_alone": 69, "in_the_pure_crystal": 5.9}, "4 THz": {"by_the_defects": 22, "by_their_mass_alone": 1.6, "by_their_bonds_alone": 42, "in_the_pure_crystal": 6.4}, "6 THz": {"by_the_defects": 170, "by_their_mass_alone": 7.9, "by_their_bonds_alone": 170, "in_the_pure_crystal": 13}, "8 THz": {"by_the_defects": 150, "by_their_mass_alone": 28, "by_their_bonds_alone": 140, "in_the_pure_crystal": 41}}}, "lowest_resonance": "none up to 12 THz, below which over 90% of the pure crystal's heat is carried", "the_guest's_neighbours": [{"to": "1 B", "distance_Å": 1.19, "stretching_constant_eV_per_Å2": 20.9}, {"to": "3 B", "distance_Å": 2.54, "stretching_constant_eV_per_Å2": 0.4}, {"to": "3 P", "distance_Å": 2.55, "stretching_constant_eV_per_Å2": 1.2}], "P's_neighbours_in_the_pure_crystal": [{"to": "4 B", "distance_Å": 1.96, "stretching_constant_eV_per_Å2": 9.5}], "principal_stiffnesses_against_moving_that_atom_alone_eV_per_Å2": {"H": [2.4, 2.4, 23.0], "P in the pure crystal": [22.4, 22.4, 22.4]}}}, "agreement": "At 300 K, 1e20 of these defects per cm³ lower the mean conductivity by 68% in r²SCAN, 71% in HSE06 and 70% in PBEsol. So the methods agree closely on the added resistivity, whose largest value is 1.06 times the smallest. Beside that of the P that it replaces, the guest's mean stiffness is 56% lower in r²SCAN, 58% lower in HSE06 and 59% lower in PBEsol. In every method the change of the bonds alone scatters more than that of mass. None of them has a resonance in the range that was searched.", "structure": {"host": {"cell_in_Å": {"r²SCAN": {"a": 4.532}, "HSE06": {"a": 4.516}, "PBEsol": {"a": 4.521}}, "sites_in_r²SCAN": [["B", "4a", 0.0, 0.0, 0.0], ["P", "4c", 0.25, 0.25, 0.25]], "starting_structure": "a measured one from the Crystallography Open Database"}, "the_guest's_place_in_r²SCAN_as_fractions_of_the_cell": [0.366, 0.134, 0.366], "nearby_atoms_in_r²SCAN_in_Å_from_the_guest_with_x_along_a_and_y_in_the_plane_of_a_and_b": [["H", 0.0, 0.0, 0.0], ["B", 0.68, -0.68, 0.68], ["P", 1.76, 0.5, 1.76], ["P", -0.5, -1.76, 1.76], ["P", 1.76, -1.76, -0.5], ["B", -1.77, -0.65, -1.77], ["B", 0.65, 1.77, -1.77], ["B", -1.77, 1.77, 0.65], ["P", 1.71, 2.77, -0.51], ["P", -2.77, -1.71, -0.51], ["P", -0.51, -1.71, -2.77], ["P", 1.71, 0.51, -2.77], ["P", -2.77, 0.51, 1.71], ["P", -0.51, 2.77, 1.71], ["B", 2.87, 1.64, 0.61], ["B", -1.64, -2.86, 0.61], ["B", 0.61, -2.86, -1.64], ["B", 2.87, -0.61, -1.64], ["B", -1.64, -0.61, 2.86], ["B", 0.61, 1.64, 2.86]]}, "notes": {"on all the methods": ["These values are for this defect alone, spread at random, with no clusters or precipitates. The higher concentrations may be far more than the crystal can dissolve.", "In r²SCAN the guest has moved 0.9 Å off the site of the P that it replaces, so it isn't a plain substitution.", "Spin–orbit coupling is left out.", "In r²SCAN, the added resistivity at 1e20 per cm³ changes by 0.3% without the finest mesh of wavevectors, by relaxation times, and by 0.82% if the second neighbours' own force constants come from the strain alone.", "In the small supercell, one k-point leaves a force of up to 0.20 eV/Å in r²SCAN on the structure that was relaxed with several. So the defect feels its periodic images strongly there, and the other methods' differences from r²SCAN are less sure.", "The pure crystal's own force constants and scattering rates were calculated once beforehand, in 77 core-hours, which the runs below leave out."], "on r²SCAN": ["Left free, it lost some of the symmetry of r²SCAN's structure in the small supercell, but gained only 1 meV by that. The single k-point lacks that symmetry too and is the likely cause, so it was relaxed again with the symmetry held, and that is the structure used."], "on PBEsol": ["Left free, it lost some of the symmetry of r²SCAN's structure in the small supercell, but gained under 1 meV by that. The single k-point lacks that symmetry too and is the likely cause, so it was relaxed again with the symmetry held, and that is the structure used."]}, "run_times": ["r²SCAN relaxation in VASP (64 atoms): 212 s on 32 vCPUs (AMD EPYC).", "r²SCAN relaxation in VASP, 3 runs (64 to 216 atoms): 39 to 784 s each on 16 vCPUs (AMD EPYC, Intel Xeon).", "r²SCAN force constants in VASP, 4 runs (64 to 216 atoms): 633 to 1,278 s each on 16 vCPUs (AMD EPYC).", "the change in the force constants, and the supercell's stability, 4 runs: 1 to 2 s each on 4 vCPUs (AMD EPYC).", "the change in the force constants, matched between the supercells, 3 runs: 1 to 2 s each on 4 vCPUs (Intel Xeon).", "the T-matrix, and the Boltzmann equation in phono3py, 3 runs: 412 to 446 s each on 16 vCPUs (AMD EPYC, Intel Xeon).", "the scattering's phase shifts, for any resonances, 3 runs: 80 to 90 s each on 16 vCPUs (AMD EPYC, Intel Xeon).", "HSE06 relaxation in VASP (64 atoms): 251 s on 16 vCPUs (AMD EPYC).", "HSE06 force constants in VASP (64 atoms): 782 s on 16 vCPUs (AMD EPYC).", "PBEsol relaxation in VASP, 2 runs (64 atoms): 39 to 95 s each on 16 vCPUs (AMD EPYC, Intel Xeon).", "PBEsol force constants in VASP (64 atoms): 122 s on 16 vCPUs (AMD EPYC)."]}